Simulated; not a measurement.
{"formula": "ScNb3C4", "space_group": "Cmmm", "property": "relaxed structure and formation energy", "method": {"name": "r²SCAN", "program": "dft", "known_error": "On alloys and other crystals with few anions or none in our tests, it missed measured formation enthalpies by 0.05 eV per atom and volumes by 1.5% on average. Its competing phases and elements may have used any of our builds. Put on one zero, their energies agreed within 0.13 meV per atom in nine of ten, but about one magnetic run in fifty ended in another state."}, "notes": ["A learned potential took the relaxation's first steps, and DFT finished it. No distortion of lower symmetry was looked for, except any that an order of spins or orbitals brings, so the crystal may be unstable against one.", "The hull is built from a list of measured and predicted phases of these elements, in the same method. Most of those were relaxed by a learned potential and then loosely by DFT, which in a few left the potential's cell as it was.", "In our tests the cohesive energies of 22 transition metals missed by 0.4 eV per atom on average, and a compound carries its elements' errors in proportion.", "The states at the Fermi level are averaged over about 0.1 eV.", "A label such as Nb1 counts that element's sites, in the structure's order.", "The formation energy is relative to hcp Sc (ferromagnetic in r²SCAN, unlike the real metal; the moments lower that metal by about 40 meV per Sc atom), bcc Nb and graphite.", "Our list of phases has no other structure of this formula, so none was compared."], "values": {"formation_energy_eV_per_atom": -0.731, "energy_above_hull_meV_per_atom": 0, "cohesive_energy_eV_per_atom": 7.45, "band_gap_eV": 0.0, "states_at_fermi_level_per_eV_per_atom": 0.29, "unenhanced_sommerfeld_coefficient_mJ_per_K2_per_mol_of_atoms": 0.69, "density_g_per_cm3": 6.74, "volume_Å3_per_atom": 11.44, "magnetic_order": "none", "dimensions_of_bonding": 3, "is_polar": false, "nearest_neighbours_Å": {"Nb–C": 2.22, "Sc–C": 2.27}, "neighbours": {"Sc": "6 C (2 at 2.27 and 4 at 2.29 Å), 2 Sc at 3.18 Å and 10 Nb (8 at 3.19 and 2 at 3.20 Å) [ScC₆ octahedron]", "Nb1": "6 C (4 at 2.22 and 2 at 2.23 Å), 10 Nb (2 at 3.18 and 8 at 3.19 Å) and 2 Sc at 3.20 Å [NbC₆ octahedron]", "Nb2": "6 C (2 at 2.25 and 4 at 2.26 Å), 8 Nb (2 at 3.18, 4 at 3.19 and 2 at 3.20 Å) and 4 Sc at 3.19 Å [NbC₆ octahedron]", "C1": "4 Nb (2 at 2.22 and 2 at 2.25 Å) and 2 Sc at 2.29 Å", "C2": "5 Nb (1 at 2.23 and 4 at 2.26 Å) and 1 Sc at 2.27 Å"}, "lowest_mixture_of_other_formulas": [{"formula": "ScNb4C5", "space_group": "I4/m", "share_of_atoms": 0.625, "formation_energy_eV_per_atom": -0.719, "structure_is_from": "our own calculations"}, {"formula": "ScNb2C3", "space_group": "Pnma", "share_of_atoms": 0.375, "formation_energy_eV_per_atom": -0.737, "structure_is_from": "Alexandria"}], "energy_above_that_mixture_meV_per_atom": -5}, "structure": {"cell": {"a": 6.392, "b": 9, "c": 3.182}, "sites": [["Sc", "2a", 0, 0, 0], ["Nb", "2b", 0.5, 0, 0], ["Nb", "4f", 0.25, 0.25, 0.5], ["C", "4h", 0.2578, 0, 0.5], ["C", "4i", 0, 0.2527, 0]], "relaxed_in": "r²SCAN", "before_relaxation": {"source": "a calculated one from the Alexandria database", "space_group": "Cmmm", "cell": {"a": 6.421, "b": 9.042, "c": 3.193}, "sites": [["Sc", "2a", 0, 0, 0], ["Nb", "2b", 0.5, 0, 0], ["Nb", "4f", 0.25, 0.25, 0.5], ["C", "4h", 0.2568, 0, 0.5], ["C", "4i", 0, 0.252, 0]]}}, "notes_on_the_results": {"notes": ["Through its 6 C, Sc shares edges with 2 Sc and 10 Nb, and corners with 6 Nb. Through its 6 C, Nb1 shares edges with 2 Sc and 10 Nb, and corners with 6 Sc. Through its 6 C, Nb2 shares edges with 4 Sc and 8 Nb, and corners with 6 Nb (Nb–C–Nb 177 to 179°).", "The relaxed crystal is itself among the listed phases, one from Alexandria.", "No lower state came from starting with parallel spins."]}, "run_times": {"relaxation_and_ground_state": ["The learned potential PET-MAD, first guess at the structure, which DFT may not use (8 atoms): 13 s on 4 vCPUs (AMD EPYC).", "r²SCAN single point, 5 runs (8 atoms): from 3 s (96 k-points, spin-polarised) to 8 s (960 k-points) on 4 vCPUs, summing to 28 s.", "r²SCAN relaxation (8 atoms, 384 k-points, 5 steps): 16 s on 4 vCPUs (Intel Xeon Platinum 8259CL).", "r²SCAN relaxation (8 atoms, 960 k-points, 5 steps): 5 s on 16 vCPUs (AMD EPYC 9R45).", "r²SCAN single point with band energies (8 atoms, 432 k-points, bands at 403 k-points): 36 s on 4 vCPUs (Intel Xeon Platinum 8259CL).", "Together these used 7.5 vCPU-minutes."]}}